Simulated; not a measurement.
{"formula": "Al4CO4", "space_group": "Cmc2_1", "property": "surface energy and band edges", "of": {"face": "(0 2 1)", "terminations": ["O, with Al at 0.66 Å beneath it as cut", "2 O, with Al at 0.16 Å and Al at 1.11 Å beneath it as cut"]}, "method": {"name": "r²SCAN on a slab", "program": "dft"}, "notes": ["The cut isn't flat, but goes round some atoms.", "The cut breaks 5.2 Al–O (1.81 Å) and 3.5 Al–C (1.94 Å) bonds per nm², for the two new faces together.", "The slab's two sides differ, so its energy and stress are their means, and any pair of numbers is in the order of the terminations.", "The slab is bare and stoichiometric. A learned potential (PET-OMat) chose its cut.", "The remaining notes are on the crystal's structure and ground state.", "The gap in r²SCAN is typically 20 to 30% too narrow, by our tests."], "caution": "Some of these results are doubtful; see the notes after them.", "values": {"mean_surface_energy_J_per_m2": null, "ionisation_energy_eV": null, "electron_affinity_eV": null}, "structure": {"cell": {"a": 5.737, "b": 8.538, "c": 9.095}, "sites": [["Al", "4a", 0, 0.0619, 0], ["Al", "4a", 0, 0.3986, 0.0804], ["Al", "8b", 0.2288, 0.3359, 0.7904], ["C", "4a", 0, 0.1952, 0.1747], ["O", "4a", 0, 0.1952, 0.8448], ["O", "4a", 0, 0.4419, 0.7008], ["O", "8b", 0.2449, 0.0652, 0.4661]], "relaxed_in": "r²SCAN", "starting_structure": "a measured one from the Crystallography Open Database", "slab": {"atoms": 90, "thickness_A": 19.3, "surface_cell": {"a": 5.74, "b": 10.45, "gamma": 105.9}}}, "ground_state": {"method": "r²SCAN", "program": "dft", "energy_above_hull_meV_per_atom": 0, "magnetic_order": "none"}, "notes_on_the_results": {"notes": ["As cut, the slab has an electric field inside, from a polar cut or from charge that passes between its sides, and it wasn't relaxed. Another termination of this face needn't have one. Such a field tilts a slab's levels, and makes its energy depend on its thickness. So its figures are unreliable, and none is given as a value."], "on_the_method": {"known_error": "None applies, since it gives no value."}}, "run_times": {"this_property": ["The learned potential PET-OMat, screening and relaxations of candidate slabs, 4 runs (at most 128 atoms): from 1.7 min (1 face) to 5.7 min (14 faces) on 16 vCPUs, summing to 14 min.", "r²SCAN relaxation in a fixed cell, 4 runs (cell with vacuum): from 2.4 min (54 atoms, 6 k-points, 4 steps) to 11 min (90 atoms, 15 k-points, 5 steps) on 16 vCPUs (Intel Xeon), summing to 25 min.", "r²SCAN single point, 13 runs: from 28 s (54 atoms, 24 k-points, cell with vacuum) to 19 min (90 atoms, 60 k-points, cell with vacuum) on 16 vCPUs, summing to 45 min.", "r²SCAN single point, 5 runs: from 8 s (18 atoms, 48 k-points) to 61 s (54 atoms, 6 k-points, cell with vacuum) on 4 vCPUs (Intel Xeon), summing to 2.2 min.", "r²SCAN single point with band energies, 2 runs (90 atoms, bands at 18 k-points, cell with vacuum): 5.0 min (24 k-points) and 6.1 min (12 k-points) on 16 vCPUs (Intel Xeon).", "r²SCAN single point with band energies (18 atoms, 32 k-points, bands at 1 k-point): 9 s on 4 vCPUs (Intel Xeon).", "HSE06 single point with band energies (18 atoms, 32 k-points, bands at 2 k-points): 31 s on 16 vCPUs (Intel Xeon).", "HSE06 single point, 2 runs (54 atoms, cell with vacuum): 6.2 min (6 k-points) and 22 min (8 k-points) on 16 vCPUs.", "Together these used 33 vCPU-hours.", "These runs were for 5 cuts of its faces together."]}}